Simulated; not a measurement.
{"formula": "Pt6Cu2Al", "space_group": "P4_2/mnm", "property": "electric field gradients and quadrupole couplings", "method": {"name": "r²SCAN", "program": "dft", "known_error": "These runs use's own PAW data, which differ from the ground state's."}, "notes": ["The gradients are for atoms at rest. Vzz is the tensor's principal value of largest size. A coupling is the size of eQVzz/h, for the isotope's tabulated quadrupole moment Q (Stone, IAEA, INDC(NDS)-0833, 2021). A site's number counts its element's sites in the structure's order.", "Spin–orbit coupling is left out, which can move the gradients at and beside Pt. In our tests it moved some heavy elements' by next to nothing, and Bi's in Bi₂Se₃ by over half."], "caution": "Some of these results are doubtful; see the notes after them.", "structure": {"cell": {"a": 8.073, "c": 3.921}, "sites": [["Pt", "4f", 0.3549, 0.3549, 0], ["Pt", "8i", 0.0103, 0.3245, 0], ["Cu", "4g", 0.3182, 0.6818, 0], ["Al", "2a", 0, 0, 0]], "relaxed_in": "r²SCAN", "starting_structure": "a calculated one from the Alexandria database"}, "values": {"sites": {"Pt1": {"Vzz_1e21_V_per_m2": -8.24, "asymmetry": 0.51, "Vzz_axis": "at right angles to c"}, "Pt2": {"Vzz_1e21_V_per_m2": 6.33, "asymmetry": 0.02, "Vzz_axis": "at right angles to c (towards a neighbouring Pt)"}, "Cu": {"Vzz_1e21_V_per_m2": -1.34, "asymmetry": 0.11, "isotope": "63Cu", "quadrupole_coupling_size_MHz": 7.13, "highest_NQR_line_MHz": 3.57}, "Al": {"Vzz_1e21_V_per_m2": 1.12, "asymmetry": 0.93, "isotope": "27Al", "quadrupole_coupling_size_MHz": 3.97, "highest_NQR_line_MHz": 1.06}}}, "ground_state": {"method": "r²SCAN", "program": "dft", "energy_above_hull_meV_per_atom": 3, "magnetic_order": "none"}, "notes_on_the_results": {"notes": ["By Löwdin's projections in the DFT code, Pt1's d orbitals hold 9.05 electrons, and dxy + dx²−y² − (dxz + dyz)/2 − dz² is +0.02, with z along the axis of Vzz; Pt2's d orbitals hold 9.06 electrons, and dxy + dx²−y² − (dxz + dyz)/2 − dz² is 0.00, with z along the axis of Vzz. These counts move charge from anions to cations, so they compare only between sites with like neighbours, and to about 0.03 electron. A positive imbalance makes Vzz more positive, but uneven p orbitals, which aren't counted, often outweigh it.", "The gradient at Pt1 and Pt2 is what is left of large parts that cancel.", "At Cu and Al, a coarser mesh of k-points may change the gradient by up to a quarter, or by 0.04 × 10²¹ V/m² where it is small.", "We haven't compared a gradient at Pt1 and Pt2 with measurement, so the known error doesn't cover it.", "Where the asymmetry is near 1, Vzz's sign and axis say little."]}, "run_times": {"this_property": ["r²SCAN single point with electric field gradients (18 atoms, 704 k-points): 65 s on 4 vCPUs (Intel Xeon).", "r²SCAN single point with electric field gradients on a coarser k-mesh as a check (18 atoms, 350 k-points): 57 s on 4 vCPUs (Intel Xeon).", "r²SCAN single point (18 atoms, 350 k-points): 1.9 min on 4 vCPUs (Intel Xeon).", "Together these used 16 vCPU-minutes."]}}